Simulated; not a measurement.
{"formula": "TaPt3", "space_group": "P6_3/mmc", "property": "Bader charges", "method": {"name": "r²SCAN, with Bader's analysis of the density", "program": "our DFT code", "known_error": "In our tests on over 100 crystals, our DFT code's and VASP's mean charges of an element differed by 0.01 e in the median, and by about 0.3 e at most, in perchlorates, where our DFT code's match a calculation with all the electrons."}, "notes": ["A Bader charge is not an oxidation state: in a salt it's usually smaller, and in an alloy it also counts how the atoms share the space.", "Our own script averages the atoms' charges, and gives any maximum of the density on a bond between two like atoms of a non-metal or metalloid to those atoms.", "Electrons between the atoms, as in an electride, count as an atom's unless the density has a maximum there.", "The values leave out spin–orbit coupling."], "values": {"mean_charges_e": {"Ta": 1.84, "Pt": -0.61}, "mean_basin_volumes_Å3": {"Ta": 11.8, "Pt": 16.9}}, "structure": {"cell": {"a": 5.562, "c": 4.658}, "sites": [["Ta", "2c", "1/3", "2/3", 0.25], ["Pt", "6h", 0.8312, 0.6624, 0.25]], "relaxed_in": "r²SCAN", "starting_structure": "a calculated one from the Alexandria database"}, "ground_state": {"method": "r²SCAN", "program": "our DFT code", "energy_above_hull_meV_per_atom": 27, "magnetic_order": "none"}, "notes_on_the_results": {"notes": ["The remaining notes are on the crystal's structure and ground state.", "The crystal lies 27 meV per atom above another structure of this formula, a measured one (COD 1523695) in space group P2_1/m."]}, "run_times": {"this_property": ["Our DFT code, r²SCAN single point with Bader charges (8 atoms, 891 k-points): 25 s on 4 vCPUs (Intel Xeon)."]}}